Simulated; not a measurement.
{"formula": "RbMnF3", "space_group": "Pm-3m", "property": "electric field gradients and quadrupole couplings", "method": {"name": "r²SCAN+U (U = 1.7 eV on Mn)", "program": "dft", "known_error": "In our tests on 74 crystals, none a known magnet or with a U, 83 quadrupole couplings lay typically 10% from the measured ones, but small ones can be far off, and in four salts with nearly degenerate d orbitals Fe's Mössbauer splittings were mostly 1.6 to 3 times too large."}, "notes": ["The gradients are for atoms at rest. Vzz is the tensor's principal value of largest size.", "The gradients are those of the magnetic state, whose order, uneven filling of the orbitals or slight distortion can give a site a gradient or an asymmetry that the structure's symmetry forbids. Where it makes a site's atoms differ, the largest is given.", "The remaining notes are on the crystal's structure and ground state.", "In our tests on five chlorides and bromides, the gap in r²SCAN with a U was up to 1.5 eV too narrow. We have tested no fluoride, whose gap may be several eV too narrow.", "r²SCAN+U can choose the wrong magnetic order, or give one to a crystal that really has none."], "values": {"sites": {"Rb": {"Vzz_1e21_V_per_m2": 0.0}, "Mn": {"Vzz_1e21_V_per_m2": 0.0}, "F": {"Vzz_1e21_V_per_m2": 6.41, "asymmetry": 0.0, "Vzz_axis": "along ⟨100⟩ (towards a neighbouring Mn)"}}}, "structure": {"cell": {"a": 4.244}, "sites": [["Rb", "1a", 0, 0, 0], ["Mn", "1b", 0.5, 0.5, 0.5], ["F", "3c", 0, 0.5, 0.5]], "relaxed_in": "r²SCAN+U (U = 1.7 eV on Mn)", "starting_structure": "a calculated one from the Materials Project"}, "ground_state": {"method": "r²SCAN+U", "program": "dft", "energy_above_hull_meV_per_atom": 0, "magnetic_order": "antiferromagnetic"}, "notes_on_the_results": {"notes": ["Among the atoms of F, Vzz lies along 3 different directions.", "By Löwdin's projections, F's p orbital along the axis of Vzz holds 1.87 electrons, and the two across it 1.96 each on average. These counts move charge from anions to cations, so they compare only between sites with like neighbours, and to about 0.03 electron. In our tests an imbalance of under 0.2 electron followed the gradient poorly."]}, "run_times": {"this_property": ["r²SCAN+U single point with electric field gradients (10 atoms, 6×6×6 k-mesh, spin-polarised): 13 s on 4 vCPUs (AMD EPYC).", "r²SCAN+U single point (10 atoms, 6×6×6 k-mesh, spin-polarised): 14 s on 4 vCPUs (AMD EPYC).", "Together these used 1.8 vCPU-minutes."]}}